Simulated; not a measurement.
{"formula": "BaAu2(SO4)4", "space_group": "C2/m", "property": "spin–orbit splittings at the band edges", "method": {"name": "r²SCAN with spin–orbit coupling", "program": "dft", "known_error": "In our tests on 11 semiconductors with no atom heavier than tellurium, r²SCAN's split-off energies were typically 5% under the measured ones (in Carrier and Wei, arXiv:cond-mat/0403409), while its gaps are usually too narrow, and its spin splittings have had only one test against measurement (Sakano et al., arXiv:1205.3005)."}, "notes": ["The bands, and so the gap, were made self-consistent with spin–orbit coupling, with no atom moved.", "The crystal has an inversion, which with time reversal keeps every level twofold, so no band's spins are split.", "Coordinates of k are in the reciprocal axes of the conventional cell.", "The remaining notes are on the crystal's structure and ground state.", "In our tests on compounds of Rh, Ir, Pd, Pt or Au with oxygen or a halogen, the gap in r²SCAN was typically 30 to 50% narrower than HSE06's, which may itself be too wide."], "structure": {"cell": {"a": 9.74, "b": 9.14, "c": 9.209, "beta": 112.21}, "sites": [["Ba", "2a", 0, 0, 0], ["Au", "2c", 0, 0, 0.5], ["Au", "2d", 0, 0.5, 0.5], ["S", "8j", 0.1579, 0.2494, 0.7262], ["O", "8j", 0.0208, 0.3483, 0.6634], ["O", "8j", 0.1369, 0.1637, 0.8474], ["O", "8j", 0.1583, 0.1515, 0.5909], ["O", "8j", 0.2077, 0.1662, 0.23]], "relaxed_in": "r²SCAN", "starting_structure": "a calculated one from the Materials Project"}, "values": {"r²SCAN_gap_without_the_coupling_eV": 2.29, "r²SCAN_gap_with_the_coupling_eV": 2.34, "valence_top_at": "zone-boundary point k = (0, 0, 0.5)", "conduction_bottom_at": "zone-boundary point k = (0, 1, 0)", "valence_spin_splitting_meV": 0, "valence_spin_splitting_coefficient_α_eV_Å": 0, "conduction_spin_splitting_meV": 0, "conduction_spin_splitting_coefficient_α_eV_Å": 0}, "ground_state": {"method": "r²SCAN", "program": "dft", "energy_above_hull_meV_per_atom": 0, "magnetic_order": "none"}, "notes_on_the_results": {"notes": ["Without the coupling, neither edge is a threefold level that lies clear of the other bands, so no split-off energy is given."]}, "run_times": {"this_property": ["r²SCAN+SOC single point with band energies (23 atoms, 32 k-points, with a search for the band edges over many further k-points): 26 s on 16 vCPUs (AMD EPYC)."]}}